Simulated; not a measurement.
{"formula": "SiC", "space_group": "F-43m", "property": "point defect", "of": {"defect": "W on C's site"}, "method": {"name": "HSE06 supercell at one k-point, with the atoms relaxed from where r²SCAN left them after a search in PBEsol, and corrected for its size, with r²SCAN's changes of energy in a larger supercell of 144 atoms", "program": "VASP 6.6.1, with our DFT code for the band gap and the permittivities, and pydefect 0.10.1 for the correction", "known_error": "Twelve levels of V to Ni in five semiconductors, none an oxide or halide, lay 0.2 eV too near the valence band on average and up to 0.75; those tests had no larger supercell, no relaxation in the hybrid and no 4d or 5d guest. This method failed a later check on impurities of many sorts, though it would have passed without the cases in Ge. It missed 11 of 52 measured levels, and we allowed at most a fifth. With each missed one put at a band edge, it was off by 17% of the gap on average, and a guess of mid-gap by 24%. That leaves out 54 more, which it hadn't settled or hadn't been run for. Of the 33 in hosts other than Ge it missed 2, and was off by 9%, against that guess's 24%."}, "notes": ["Where W has a partly filled d or f shell, its levels are less sure, since its starting structures and spins come from semilocal functionals, and a hybrid too can misplace such a shell.", "Each charge's spin was chosen at a k-point that splits degenerate levels, and in PBEsol unless another came close there, so a higher one may be the true one. Only the nearest neighbours are listed, so longer bonds may be left out.", "Spin–orbit coupling is left out, though it is strong in the 5d shell of W, so any level or spin that involves that shell is less sure.", "The remaining notes are on the crystal's structure and ground state.", "The gap in r²SCAN is typically 20 to 30% too narrow, by our tests."], "caution": "Some of these results are doubtful; see the notes after them.", "values": {"host_band_gap_eV": 2.23, "stable_charges": [2, 1, 0], "transition_levels": [{"charges": "+2/+1", "above_valence_band_eV": 1.36, "below_conduction_band_eV": 0.87}, {"charges": "+1/0", "above_valence_band_eV": null, "below_conduction_band_eV": null}], "capture_of_a_carrier": {"charge_before": 1, "captures": "hole", "zero_phonon_line_eV": 1.36, "relaxation_energy_eV": 0.35, "mean_phonon_energy_meV": 65, "huang_rhys_factor": null, "classical_barrier_to_nonradiative_capture_eV": 0.74, "emission_peak_if_radiative_eV": 1.01, "emission_width_at_300_K_eV": 0.38}}, "structure": {"cell": {"a": 4.356}, "sites": [["Si", "4a", 0, 0, 0], ["C", "4c", 0.25, 0.25, 0.25]], "relaxed_in": "r²SCAN", "starting_structure": "a measured one from the Crystallography Open Database"}, "ground_state": {"method": "r²SCAN", "program": "our DFT code", "energy_above_hull_meV_per_atom": 0, "magnetic_order": "none"}, "notes_on_the_results": {"notes": ["Charges from +3 to −2 were calculated, in a supercell of 72 atoms whose images lie 9.7 Å apart. There, at one mean-value k-point, away from Γ, VASP relaxed 22 defect structures with PBEsol, and then, with r²SCAN, the best at each charge that the defect held. A relaxation stops, often at its first step in the second functional, once it is predicted to gain under 4 meV more in the first or 8 meV in the second, and that gain is counted. One that runs out of steps may have up to 50 meV left. The size correction (after Kumagai and Oba) uses a static permittivity of 9.8.", "VASP then relaxed the perfect cell and seven of the defect's structures in HSE06, on the same lattice. The perfect cell's atoms hardly moved. The valence-band top is the perfect cell's highest level, moved by r²SCAN's step from its k-point to the true top, and the gap of 2.2 eV is HSE06's by our DFT code.", "A carrier that is widely spread in r²SCAN isn't shown to be localised in the hybrid. In so small a cell its exchange with itself and the size correction then make its level too deep, so that isn't settled.", "With r²SCAN, VASP also relaxed the states that are stable or nearly so in a larger supercell, of 144 atoms whose images lie 12.7 Å apart, and corrected them likewise. That changed their energies by +0.02 eV at +3, +0.01 eV at +2, +0.07 eV at +1 and +0.06 eV at 0. HSE06 wasn't run in that cell, and its energies at those charges are given the same changes.", "As the Fermi level rises through the gap, the defect's charge goes from +2 to +1, then 0. (+2/+1) lies 1.36 eV above the valence-band top and 0.87 eV below the conduction-band bottom. (+1/0) isn't settled, and came out 1.88 eV above the valence-band top and 0.35 eV below the conduction-band bottom. No negative state was found to be stable in the gap (though the crossing (0/−1) lies only 0.32 eV inside the conduction band).", "Counting from the valence-band top, the study from r²SCAN's energies, in the same gap, has (+2/+1) at 1.23 eV; (+1/0) not settled. That study's energy at a charge of +1 isn't plain r²SCAN's, whose self-interaction tends to spread a carrier. The trapped electron's energy is taken from its orbital, as calculated in the same structure without that carrier.", "At a charge of +2, it has 4 Si at 2.26 to 2.69 Å and 3 C at 2.34 Å, where C had 4 Si at 1.89 Å, and lies 0.9 Å off the site. At a charge of +1, with one unpaired electron and 77% of the atoms' spin on one W, it has 4 Si at 2.26 to 2.68 Å and 3 C at 2.31 to 2.36 Å, where C had 4 Si at 1.89 Å, and lies 1.0 Å off the site. At a charge of 0, with two unpaired electrons and 76% of the atoms' spin on one W, it has 4 Si at 2.23 to 2.67 Å and 3 C at 2.31 Å, where C had 4 Si at 1.89 Å, and lies 1.1 Å off the site.", "The defect's own relaxation in HSE06 gained 0.01 eV at +3, 0.01 eV at +2, 0.01 eV at +1, 0.01 eV at 0, 0.01 eV at −1 and 0.01 eV at −2. With self-interaction taken out, the study in r²SCAN traps an electron 1.00 eV from the conduction-band bottom, at a charge of +1. Methods can differ by half an eV or more on such a carrier, even on one structure.", "At a charge of +1 the defect can capture a hole from the valence-band top, which frees 1.36 eV. The atoms then move, by 21.6 amu^½ Å in mass-weighted distance, and give 0.35 eV to phonons, so the emission peaks at 1.01 eV. Of that relaxation, 0.12 eV is the correction for the cell's size, mostly for the ions' polarisation beyond it. The motion and its forces are only those within the cell. By the forces that set off that motion, the phonons' mean energy is 65 meV, and so the Huang–Rhys factor is 5.3. That makes the band 0.35 eV wide at half its height in the cold, and 0.38 eV at 300 K. The two states' parabolas cross 0.74 eV up, which is the classical barrier to capture without light. Any error in HSE06's gap passes into these energies. Stiff modes rule the phonons' mean energy, and far softer ones the atoms' motion, so that Huang–Rhys factor can't be trusted. This isn't the light of a transition within W's own d or f shells, which wasn't calculated. In our one test, HSE06 put the emission of C in GaN 0.6 eV too low.", "The functionals r²SCAN, HSE06 and DD-RSH-CAM agree that this defect can turn positive (a donor level), and that it is stable at a charge of +2, +1 and 0. A level counts here however deep it is, and needn't dope the crystal. Further charges may be stable in r²SCAN. The one level that can be compared is (+2/+1): r²SCAN, HSE06 and DD-RSH-CAM put it 55%, 61% and 61% of the way up their gaps, and differ by 6% of the gap. Levels that aren't settled in r²SCAN, HSE06 or DD-RSH-CAM are left out of this comparison, and the functionals may differ more on those. These results aren't independent: each hybrid starts from r²SCAN's structures and spins and tries no other charge, and r²SCAN takes HSE06's band edges.", "Across a series of dopants on C's site in this crystal, r²SCAN, HSE06 and DD-RSH-CAM only partly agree on the trend of the levels that all three give as values. Among 7 dopants, 14 pairs of those levels have the same charges and lie at least 5% of the gap apart in some functional, and all three put 10 of these pairs in the same order. That leaves out any level that one of them doesn't settle, on which they may agree less. On whether a dopant can turn positive, negative, both or neither anywhere in the gap, they agree for 7 of the 7 whose stable charges all three give."]}, "run_times": {"this_property": ["Our DFT code, r²SCAN single point (2 atoms, 432 k-points): 3 s on 4 vCPUs (AMD EPYC).", "Our DFT code, HSE06 single point with band energies (2 atoms, 432 k-points, bands at 1 k-point): 4 s on 16 vCPUs (AMD EPYC).", "Our DFT code, r²SCAN single point with band energies (2 atoms, 10×10×10 k-mesh, bands at 4 k-points): 3 s on 4 vCPUs (AMD EPYC).", "Our DFT code, r²SCAN DFPT Γ-point phonons, permittivity and Born charges with their ground state (2 atoms, 432 k-points, further k-points of its own for the field's response): 5 s on 4 vCPUs (AMD EPYC).", "pydefect, finite-size charge corrections, 43 runs: 1 to 4 s each on 4 vCPUs (AMD EPYC), summing to 96 s.", "Its runs, timed or not, include those on the perfect crystal, and the semilocal search for the defect's structures."]}}